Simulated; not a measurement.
{"material": "K₀.₅Na₀.₅TaO₃/LaGaO₃ on K₀.₅Na₀.₅TaO₃(001)", "family": "junctions of perovskite oxides", "design": {"substrate": "K0.5Na0.5TaO3", "face": "001", "first": "K0.5Na0.5TaO3", "second": "LaGaO3"}, "junction": "K₀.₅Na₀.₅TaO₃/LaGaO₃ on K₀.₅Na₀.₅TaO₃(001)", "structure": "perovskite", "substrate": "K₀.₅Na₀.₅TaO₃", "face": "(001)", "method": {"program": "dft", "version": "0.2.0 for most permittivities and relaxations of superlattices", "settings": "PAW at 520 eV. Each layer is relaxed in r²SCAN as a strained bulk crystal. Its band edges are those of a dielectric-dependent hybrid, which is PBE0 with its share of exact exchange set once to the inverse of the layer's electronic permittivity in r²SCAN. r²SCAN adds the shifts from a finer k-mesh and from spin–orbit coupling. The potentials at the atoms of an r²SCAN superlattice line up the two layers, whose middles are held while the interfaces relax, and the barriers are the mean of its two interfaces'."}, "check_against_measurements": {"summary": "The barrier for holes was compared with five measured junctions (Schafranek et al., 2011; Treske et al., 2015; Baniecki et al., 2017; Kim et al., 2019; Hoffmann et al., 2026), which are too few for a verdict. Two of the five are photoemission values that their authors think 0.3 and 0.4 eV too small, and two more junctions were left out since laboratories disagree. Its mean error was 0.58 eV in a value, more than the measured values' mean size of 0.34 eV, and 0.43 eV in a change between two junctions, which beats predicting no change (0.73 eV) only through one of the five. Two barriers calculated as 1.1 eV were measured as 0.16 and 0.30 eV, and one calculated as −0.54 eV as 0.15 eV. HSE06, which hadn't been chosen beforehand, did better on the same five, with 0.37 eV in a value and 0.16 eV in a change. The barrier for electrons did worse than predicting no change, with a mean error of 1.2 eV on six junctions, whose values were derived from valence offsets and gaps, or from tunnelling fits that their authors call underestimates (Kim et al., 2017 and 2019; Cho et al., 2021). Alloys and the gaps are unchecked.", "properties": {"barrier for holes": {"bar": "missed, with too few cases, an error in a change of 0.43 eV, against a bar of 0.35 and 0.73 for predicting no change, and an error in a value of 0.58 eV, against a bar of 0.17", "least_change_taken_as_resolved": "0.75 eV"}}, "failed": {"barrier for electrons": "an error in a change of 0.83 eV, against a bar of 0.13 and 0.27 for predicting no change"}}, "warnings": "An alloy is one small ordered cell, the interfaces are undoped, and the atoms don't vibrate. Whether a layer could be grown, or would relax its strain, separate or take another structure, is untested. Each bulk layer keeps a centre of inversion, so a ferroelectric is calculated unpolarised. The superlattice's free planes can polarise. In five junctions with a titanate, barring their moves in the plane changed the r²SCAN line-up by up to 0.05 eV. Relaxed in the DFT code's r²SCAN, eleven alloys' lattice constants lay from 0.1% below to 0.8% above the interpolated ones, so an alloy's strains can be out by that much. Two B cations in equal amounts are in rock-salt order, whose gap may be far from a random alloy's. The layers share an AO plane at one interface and a BO₂ plane at the other, and the barriers are the mean of the two. Those planes leave no charge even where the cations' valences differ, so any electron gas is left out.", "definitions": "The barrier for electrons is the second layer's conduction edge less the first's, and that for holes is the first's valence edge less the second's. Of the four methods, the last is the result, and the only one that the check against measurements speaks of. The substrate only sets the lattice in the plane. Strain is positive under tension, against a lattice that in an alloy is interpolated linearly between calculated ones.", "barriers_from_the_first_layer_into_the_second_eV": {"r²SCAN": {"electrons": 1.725, "holes": -0.219}, "HSE06": {"electrons": 1.73, "holes": -0.154}, "dielectric-dependent hybrid": {"electrons": 1.692, "holes": -0.124}, "that hybrid with spin–orbit coupling": {"electrons": 1.838, "holes": -0.127}}, "calculated_alignment": "staggered (type II)", "layers": [{"material": "K₀.₅Na₀.₅TaO₃", "is_an_ordered_model_of_an_alloy": true, "strains_along_the_cell_vectors_in_the_plane_percent": [0.0, 0.0], "principal_strains_in_the_plane_percent": [0.0, 0.0], "strain_along_the_growth_percent": 1.03, "mean_bonds_A": {"Ta–O": 1.976}, "mean_B_O_B_angles_degrees": {"in the plane": 176.8, "across the plane": 177.8}, "electronic_permittivity_r2scan": 4.76, "share_of_exact_exchange": 0.21, "orbitals_of_the_edges_r2scan": {"valence": {"O 2p": 1.0}, "conduction": {"Ta 5d": 0.999}}, "gap_eV": {"r²SCAN": 2.736, "HSE06": 3.693, "dielectric-dependent hybrid": 4.089, "that hybrid with spin–orbit coupling": 3.946}, "structure_before_relaxing_A": {"symbols": ["O", "O", "O", "O", "O", "O", "O", "O", "O", "O", "O", "O", "Ta", "Ta", "Ta", "Ta", "K", "Na", "K", "Na"], "cell": [[5.567, 0.0, 0.0], [0.0, 5.567, 0.0], [0.0, 0.0, 7.873]], "positions": [[1.252575, 1.530925, -0.196823], [4.036075, 1.252575, 0.196823], [1.530925, 4.314425, -0.196823], [4.314425, 4.036075, 0.196823], [0.278353, 0.0, 1.96825], [2.505147, 2.7835, 1.96825], [1.252575, 1.530925, 4.133323], [4.036075, 1.252575, 3.739677], [1.530925, 4.314425, 4.133323], [4.314425, 4.036075, 3.739677], [-0.278353, 0.0, 5.90475], [3.061853, 2.7835, 5.90475], [0.0, 0.0, 0.0], [2.7835, 2.7835, 0.0], [0.0, 0.0, 3.9365], [2.7835, 2.7835, 3.9365], [2.7835, 0.0, 1.96825], [0.0, 2.7835, 1.96825], [2.7835, 0.0, 5.90475], [0.0, 2.7835, 5.90475]]}, "structure_after_relaxing_A": {"symbols": ["O", "O", "O", "O", "O", "O", "O", "O", "O", "O", "O", "O", "Ta", "Ta", "Ta", "Ta", "K", "Na", "K", "Na"], "cell": [[5.567, 0.0, 0.0], [0.0, 5.567, 0.0], [0.0, 0.0, 7.953786]], "positions": [[1.34385, 1.43965, 7.916644], [4.151273, 1.36775, -0.00194], [1.415727, 4.19925, 7.955727], [4.22315, 4.12735, 0.037143], [0.020175, 0.032599, 1.988447], [2.753797, 2.760869, 1.988447], [1.34385, 1.43965, 4.014036], [4.151273, 1.36775, 3.978834], [1.415727, 4.19925, 3.974953], [4.22315, 4.12735, 3.93975], [5.546825, -0.032599, 5.96534], [2.813203, 2.806131, 5.96534], [-0.0, 0.0, 0.0], [2.7835, 2.7835, 0.0], [-0.0, 0.0, 3.976893], [2.7835, 2.7835, 3.976893], [2.786238, -0.002711, 1.988447], [0.003369, 2.779999, 1.988447], [2.780762, 0.002711, 5.96534], [-0.003369, 2.787001, 5.96534]]}}, {"material": "LaGaO₃", "is_an_ordered_model_of_an_alloy": false, "strains_along_the_cell_vectors_in_the_plane_percent": [1.05, 1.05], "principal_strains_in_the_plane_percent": [1.05, 1.05], "strain_along_the_growth_percent": -0.98, "mean_bonds_A": {"Ga–O": 1.989}, "mean_B_O_B_angles_degrees": {"in the plane": 160.0, "across the plane": 156.4}, "electronic_permittivity_r2scan": 4.64, "share_of_exact_exchange": 0.216, "orbitals_of_the_edges_r2scan": {"valence": {"O 2p": 0.934, "La 5p": 0.015, "La 5d": 0.037, "La 4f": 0.009}, "conduction": {"O 2s": 0.249, "O 2p": 0.093, "Ga 4s": 0.511, "La 5s": 0.013, "La 6s": 0.074, "La 5d": 0.052, "La 4f": 0.008}}, "gap_eV": {"r²SCAN": 4.242, "HSE06": 5.269, "dielectric-dependent hybrid": 5.657, "that hybrid with spin–orbit coupling": 5.657}, "structure_before_relaxing_A": {"symbols": ["O", "O", "O", "O", "O", "O", "O", "O", "O", "O", "O", "O", "Ga", "Ga", "Ga", "Ga", "La", "La", "La", "La"], "cell": [[5.567, 0.0, 0.0], [0.0, 5.567, 0.0], [0.0, 0.0, 7.741202]], "positions": [[1.252575, 1.530925, -0.193552], [4.036075, 1.252575, 0.193552], [1.530925, 4.314425, -0.193552], [4.314425, 4.036075, 0.193552], [0.278318, 0.0, 1.9353], [2.505182, 2.7835, 1.9353], [1.252575, 1.530925, 4.064153], [4.036075, 1.252575, 3.677048], [1.530925, 4.314425, 4.064153], [4.314425, 4.036075, 3.677048], [-0.278318, 0.0, 5.805901], [3.061818, 2.7835, 5.805901], [0.0, 0.0, 0.0], [2.7835, 2.7835, 0.0], [0.0, 0.0, 3.870601], [2.7835, 2.7835, 3.870601], [2.7835, 0.0, 1.9353], [0.0, 2.7835, 1.9353], [2.7835, 0.0, 5.805901], [0.0, 2.7835, 5.805901]]}, "structure_after_relaxing_A": {"symbols": ["O", "O", "O", "O", "O", "O", "O", "O", "O", "O", "O", "O", "Ga", "Ga", "Ga", "Ga", "La", "La", "La", "La"], "cell": [[5.567, 0.0, 0.0], [0.0, 5.567, 0.0], [0.0, 0.0, 7.713989]], "positions": [[1.260889, 1.526314, 7.421497], [4.044389, 1.257186, 0.292492], [1.522611, 4.309814, 7.421497], [4.306111, 4.040686, 0.292492], [0.398062, 0.059786, 1.928497], [2.385438, 2.843286, 1.928497], [1.260889, 1.526314, 4.149486], [4.044389, 1.257186, 3.564503], [1.522611, 4.309814, 4.149486], [4.306111, 4.040686, 3.564503], [5.168938, -0.059786, 5.785492], [3.181562, 2.723714, 5.785492], [0.0, 0.0, -0.0], [2.7835, 2.7835, -0.0], [0.0, 0.0, 3.856994], [2.7835, 2.7835, 3.856994], [2.81337, -0.127486, 1.928497], [-0.02987, 2.656014, 1.928497], [2.75363, 0.127486, 5.785492], [0.02987, 2.910986, 5.785492]]}}], "superlattice": {"thicknesses_A": {"K₀.₅Na₀.₅TaO₃": 21.9, "LaGaO₃": 25.1}, "atoms_held": [1, 3, 6, 8, 11, 14, 17, 20, 23, 26, 29, 31, 34, 36, 39, 42, 45, 48, 51, 53, 56, 59, 63, 66, 70, 73, 76, 79, 82, 85, 89, 92, 95, 98, 102, 105, 108, 111, 115, 118], "structure_before_relaxing_A": {"symbols": ["O", "O", "O", "O", "O", "O", "O", "O", "O", "O", "O", "O", "O", "O", "O", "O", "O", "O", "O", "O", "O", "O", "O", "O", "O", "O", "O", "O", "O", "O", "O", "O", "O", "Ta", "Ta", "Ta", "Ta", "Ta", "Ta", "Ta", "Ta", "Ta", "Ta", "Ta", "K", "K", "K", "Na", "Na", "Na", "K", "K", "Na", "Na", "Na", "O", "O", "O", "O", "O", "O", "O", "O", "O", "O", "O", "O", "O", "O", "O", "O", "O", "O", "O", "O", "O", "O", "O", "O", "O", "O", "O", "O", "O", "O", "O", "O", "O", "O", "O", "O", "O", "O", "O", "Ga", "Ga", "Ga", "Ga", "Ga", "Ga", "Ga", "Ga", "Ga", "Ga", "Ga", "Ga", "Ga", "La", "La", "La", "La", "La", "La", "La", "La", "La", "La", "La", "La", "La"], "cell": [[5.567, 0.0, 0.0], [0.0, 5.567, 0.0], [0.0, 0.0, 46.943376]], "positions": [[1.34385, 1.43965, 46.906233], [1.34385, 1.43965, 7.916644], [1.34385, 1.43965, 15.87043], [4.151273, 1.36775, 7.951846], [4.151273, 1.36775, 15.905632], [1.415727, 4.19925, 0.001941], [1.415727, 4.19925, 7.955727], [1.415727, 4.19925, 15.909513], [4.22315, 4.12735, 7.990929], [4.22315, 4.12735, 15.944715], [0.020175, 0.032599, 1.988447], [0.020175, 0.032599, 9.942233], [0.020175, 0.032599, 17.896019], [2.753797, 2.760869, 1.988447], [2.753797, 2.760869, 9.942233], [2.753797, 2.760869, 17.896019], [1.34385, 1.43965, 4.014036], [1.34385, 1.43965, 11.967822], [1.34385, 1.43965, 19.921608], [4.151273, 1.36775, 3.978834], [4.151273, 1.36775, 11.93262], [4.151273, 1.36775, 19.886406], [1.415727, 4.19925, 3.974953], [1.415727, 4.19925, 11.928739], [1.415727, 4.19925, 19.882525], [4.22315, 4.12735, 3.93975], [4.22315, 4.12735, 11.893536], [4.22315, 4.12735, 19.847322], [5.546825, 5.534401, 5.96534], [5.546825, 5.534401, 13.919126], [2.813203, 2.806131, 5.96534], [2.813203, 2.806131, 13.919126], [2.813203, 2.806131, 21.872912], [0.0, 0.0, -0.0], [0.0, 0.0, 7.953786], [0.0, 0.0, 15.907572], [2.7835, 2.7835, 7.953786], [2.7835, 2.7835, 15.907572], [0.0, 0.0, 3.976893], [0.0, 0.0, 11.930679], [0.0, 0.0, 19.884465], [2.7835, 2.7835, 3.976893], [2.7835, 2.7835, 11.930679], [2.7835, 2.7835, 19.884465], [2.786238, 5.564289, 1.988447], [2.786238, 5.564289, 9.942233], [2.786238, 5.564289, 17.896019], [0.003369, 2.779999, 1.988447], [0.003369, 2.779999, 9.942233], [0.003369, 2.779999, 17.896019], [2.780762, 0.002711, 5.96534], [2.780762, 0.002711, 13.919126], [5.563631, 2.787001, 5.96534], [5.563631, 2.787001, 13.919126], [5.563631, 2.787001, 21.872912], [1.260889, 1.526314, 23.508917], [1.260889, 1.526314, 31.222906], [1.260889, 1.526314, 38.936895], [4.044389, 1.257186, 24.093901], [4.044389, 1.257186, 31.80789], [4.044389, 1.257186, 39.521879], [4.044389, 1.257186, 0.292492], [1.522611, 4.309814, 23.508917], [1.522611, 4.309814, 31.222906], [1.522611, 4.309814, 38.936895], [4.306111, 4.040686, 24.093901], [4.306111, 4.040686, 31.80789], [4.306111, 4.040686, 39.521879], [4.306111, 4.040686, 0.292492], [0.398062, 0.059786, 25.729906], [0.398062, 0.059786, 33.443895], [0.398062, 0.059786, 41.157884], [2.385438, 2.843286, 25.729906], [2.385438, 2.843286, 33.443895], [2.385438, 2.843286, 41.157884], [1.260889, 1.526314, 27.950895], [1.260889, 1.526314, 35.664884], [1.260889, 1.526314, 43.378873], [4.044389, 1.257186, 27.365912], [4.044389, 1.257186, 35.079901], [4.044389, 1.257186, 42.79389], [1.522611, 4.309814, 27.950895], [1.522611, 4.309814, 35.664884], [1.522611, 4.309814, 43.378873], [4.306111, 4.040686, 27.365912], [4.306111, 4.040686, 35.079901], [4.306111, 4.040686, 42.79389], [5.168938, 5.507214, 21.872912], [5.168938, 5.507214, 29.586901], [5.168938, 5.507214, 37.30089], [5.168938, 5.507214, 45.014879], [3.181562, 2.723714, 29.586901], [3.181562, 2.723714, 37.30089], [3.181562, 2.723714, 45.014879], [0.0, 0.0, 23.801409], [0.0, 0.0, 31.515398], [0.0, 0.0, 39.229387], [2.7835, 2.7835, 23.801409], [2.7835, 2.7835, 31.515398], [2.7835, 2.7835, 39.229387], [2.7835, 2.7835, 0.0], [0.0, 0.0, 27.658403], [0.0, 0.0, 35.372392], [0.0, 0.0, 43.086381], [2.7835, 2.7835, 27.658403], [2.7835, 2.7835, 35.372392], [2.7835, 2.7835, 43.086381], [2.81337, 5.439514, 25.729906], [2.81337, 5.439514, 33.443895], [2.81337, 5.439514, 41.157884], [5.53713, 2.656014, 25.729906], [5.53713, 2.656014, 33.443895], [5.53713, 2.656014, 41.157884], [2.75363, 0.127486, 21.872912], [2.75363, 0.127486, 29.586901], [2.75363, 0.127486, 37.30089], [2.75363, 0.127486, 45.014879], [0.02987, 2.910986, 29.586901], [0.02987, 2.910986, 37.30089], [0.02987, 2.910986, 45.014879]]}, "structure_after_relaxing_A": {"symbols": ["O", "O", "O", "O", "O", "O", "O", "O", "O", "O", "O", "O", "O", "O", "O", "O", "O", "O", "O", "O", "O", "O", "O", "O", "O", "O", "O", "O", "O", "O", "O", "O", "O", "Ta", "Ta", "Ta", "Ta", "Ta", "Ta", "Ta", "Ta", "Ta", "Ta", "Ta", "K", "K", "K", "Na", "Na", "Na", "K", "K", "Na", "Na", "Na", "O", "O", "O", "O", "O", "O", "O", "O", "O", "O", "O", "O", "O", "O", "O", "O", "O", "O", "O", "O", "O", "O", "O", "O", "O", "O", "O", "O", "O", "O", "O", "O", "O", "O", "O", "O", "O", "O", "O", "Ga", "Ga", "Ga", "Ga", "Ga", "Ga", "Ga", "Ga", "Ga", "Ga", "Ga", "Ga", "Ga", "La", "La", "La", "La", "La", "La", "La", "La", "La", "La", "La", "La", "La"], "cell": [[5.567, 0.0, 0.0], [0.0, 5.567, 0.0], [0.0, 0.0, 46.943376]], "positions": [[1.462003, 1.349176, 46.690642], [1.34385, 1.43965, 7.916644], [1.326282, 1.452881, 15.810068], [4.151273, 1.36775, 7.951846], [4.139663, 1.363533, 15.934623], [1.353097, 4.170198, -0.297692], [1.415727, 4.19925, 7.955727], [1.417946, 4.20893, 15.892421], [4.22315, 4.12735, 7.990929], [4.228313, 4.118056, 15.996699], [0.134808, -0.062, 2.004931], [0.020175, 0.032599, 9.942233], [0.11329, 0.103197, 17.896359], [2.60298, 2.820239, 2.000822], [2.753797, 2.760869, 9.942233], [2.613706, 2.728318, 17.898574], [1.419803, 1.34042, 4.037625], [1.34385, 1.43965, 11.967822], [1.306622, 1.479242, 20.117113], [4.238667, 1.457275, 3.892934], [4.151273, 1.36775, 11.93262], [4.0098, 1.164556, 19.849428], [1.300352, 4.107274, 4.080077], [1.415727, 4.19925, 11.928739], [1.625335, 4.344179, 20.042708], [4.124733, 4.225341, 3.91874], [4.22315, 4.12735, 11.893536], [4.414739, 3.943576, 19.62551], [5.507079, 5.568374, 5.976632], [5.546825, 5.534401, 13.919126], [2.845202, 2.789513, 5.968952], [2.813203, 2.806131, 13.919126], [3.10259, 2.832613, 21.806789], [-0.021391, 0.035897, 0.107182], [0.0, 0.0, 7.953786], [0.008278, -0.003297, 15.904486], [2.7835, 2.7835, 7.953786], [2.775638, 2.773116, 15.908424], [-0.005401, 0.001803, 4.03127], [0.0, 0.0, 11.930679], [0.007999, -0.016463, 19.891771], [2.758964, 2.793547, 3.919186], [2.7835, 2.7835, 11.930679], [2.845259, 2.78648, 19.896157], [2.793312, 5.599066, 1.978178], [2.786238, 5.564289, 9.942233], [2.798165, 5.536899, 17.860899], [-0.020843, 2.819831, 2.090768], [0.003369, 2.779999, 9.942233], [0.041423, 2.737874, 17.792987], [2.776984, -0.000614, 5.970207], [2.780762, 0.002711, 13.919126], [5.54184, 2.777037, 5.976604], [5.563631, 2.787001, 13.919126], [5.582843, 2.859096, 22.074501], [1.350333, 1.430213, 23.50326], [1.260889, 1.526314, 31.222906], [1.261391, 1.52646, 38.949468], [4.067617, 1.264581, 23.99585], [4.044389, 1.257186, 31.80789], [4.045486, 1.254121, 39.5236], [4.312663, 1.526698, 0.129263], [1.522387, 4.287578, 23.610245], [1.522611, 4.309814, 31.222906], [1.525139, 4.308527, 38.934745], [4.225769, 4.115931, 24.085005], [4.306111, 4.040686, 31.80789], [4.309367, 4.036118, 39.519197], [4.125999, 4.278503, 0.006948], [0.369621, 0.088569, 25.728382], [0.398062, 0.059786, 33.443895], [0.390611, 0.0403, 41.145378], [2.400893, 2.784321, 25.729564], [2.385438, 2.843286, 33.443895], [2.403506, 2.860525, 41.158129], [1.259971, 1.532982, 27.954898], [1.260889, 1.526314, 35.664884], [1.224099, 1.55798, 43.324118], [4.04234, 1.249217, 27.378606], [4.044389, 1.257186, 35.079901], [4.016698, 1.216108, 42.801681], [1.547968, 4.32863, 27.922848], [1.522611, 4.309814, 35.664884], [1.558505, 4.343721, 43.365608], [4.331737, 4.019419, 27.34586], [4.306111, 4.040686, 35.079901], [4.348273, 4.006125, 42.856189], [5.289617, 5.418987, 21.80374], [5.172908, 5.495647, 29.583575], [5.168938, 5.507214, 37.30089], [5.266238, 5.621464, 44.993401], [3.182281, 2.731726, 29.586123], [3.181562, 2.723714, 37.30089], [3.12061, 2.698097, 45.003969], [0.022363, -0.028568, 23.79641], [0.0, 0.0, 31.515398], [-0.001096, -0.004644, 39.221067], [2.764789, 2.777312, 23.795351], [2.7835, 2.7835, 31.515398], [2.787426, 2.781663, 39.225603], [2.797717, 2.816838, 0.072704], [-0.002188, 0.007308, 27.651418], [0.0, 0.0, 35.372392], [0.019882, -0.011255, 43.059313], [2.792874, 2.781283, 27.651535], [2.7835, 2.7835, 35.372392], [2.772164, 2.768136, 43.090384], [2.79949, 5.457223, 25.748143], [2.81337, 5.439514, 33.443895], [2.813214, 5.425573, 41.149149], [5.53952, 2.668788, 25.656949], [5.53713, 2.656014, 33.443895], [5.541689, 2.644501, 41.157204], [2.781539, 0.061866, 22.081027], [2.752979, 0.132904, 29.585638], [2.75363, 0.127486, 37.30089], [2.789938, 0.068598, 44.999055], [0.03213, 2.915309, 29.566082], [0.02987, 2.910986, 37.30089], [-0.010306, 2.826861, 45.022061]]}}, "run_times": ["r²SCAN relaxation of a strained layer in the DFT code, 4 runs (20 atoms): 34 to 95 s each on 16 vCPUs (AMD EPYC, Intel Xeon).", "r²SCAN bands and permittivity of a strained layer in the DFT code, 2 runs (20 atoms): 63 to 113 s each on 16 vCPUs (AMD EPYC, Intel Xeon).", "r²SCAN, HSE06, dielectric-dependent hybrid and spin–orbit levels of a strained layer in the DFT code, 2 runs (20 atoms): 129 to 238 s each on 16 vCPUs (Intel Xeon).", "r²SCAN relaxation of the superlattice (120 atoms): 323 s on 16 vCPUs (Intel Xeon)."]}